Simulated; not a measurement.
{"series": "Ions by the loss of NMe2 from MF3(NMe2), in the gas", "what_changes": "the central atom, M", "about": "These values are gathered from the members' own records, and the series may have further members that aren't given here. A pair of members is compared in the methods that have both. The methods disagree on it if two put it in opposite orders, each by more than any stated margin, and it's otherwise too close to tell if one is within that margin. Signs are counted likewise. A percentage is null where the mean size is within the margin. Agreement between methods doesn't show that they're right.", "quantities": [{"quantity": "the threshold at 0 K of dissociative attachment, with the electron on what is lost, in eV", "methods_and_checks": ["A threshold is the least energy that an electron has to bring for the parts at rest, with no barrier or resonance calculated, and a negative one means that the step gives out energy. Single points in PySCF, in a triple-zeta basis with diffuse functions (quadruple zeta for CCSD(T)), on ωB97X-D3(BJ) structures, with a shared spin–orbit shift and, unless the value is vertical, zero-point energy. A member may never have been made. Each ion has the lowest form that any start reached. Other isomers weren't searched for, and may lie lower. Thresholds of attachment aren't checked against measurements."], "members": [{"member": "e⁻ + TiF3(NMe2) → TiF3 + NMe2⁻", "ωB97M-V": 2.55, "PBE0-D3(BJ)": 2.68, "r²SCAN-D4": 2.87, "B2GP-PLYP-D3(BJ)": 2.84, "CCSD(T)": 2.87}, {"member": "e⁻ + ZrF3(NMe2) → ZrF3 + NMe2⁻", "ωB97M-V": 3.38, "PBE0-D3(BJ)": 3.36, "r²SCAN-D4": 3.28, "B2GP-PLYP-D3(BJ)": 3.5, "CCSD(T)": 3.45}, {"member": "e⁻ + HfF3(NMe2) → HfF3 + NMe2⁻", "ωB97M-V": 3.66, "PBE0-D3(BJ)": 3.58, "r²SCAN-D4": 3.5, "B2GP-PLYP-D3(BJ)": 3.73, "CCSD(T)": 3.65}, {"member": "e⁻ + SiF3(NMe2) → SiF3 + NMe2⁻", "ωB97M-V": 4.11, "PBE0-D3(BJ)": 3.91, "r²SCAN-D4": 3.77, "B2GP-PLYP-D3(BJ)": 4.04, "CCSD(T)": 4.09}], "agreement": {"margin": 0.05, "all methods": {"on_each_member's_sign": {"agree": 4, "disagree": 0}, "on_each_pair's_order": {"agree": 6, "disagree": 0}}, "PBE0-D3(BJ) against ωB97M-V": {"on_each_member's_sign": {"agree": 4, "disagree": 0}, "on_each_pair's_order": {"agree": 6, "disagree": 0}, "mean_difference": -0.0425, "mean_absolute_difference_as_percent_of_the_mean_size": 3.1, "mean_absolute_difference_in_changes_between_members_as_percent_of_their_mean_size": 21.2}, "r²SCAN-D4 against ωB97M-V": {"on_each_member's_sign": {"agree": 4, "disagree": 0}, "on_each_pair's_order": {"agree": 6, "disagree": 0}, "mean_difference": -0.07, "mean_absolute_difference_as_percent_of_the_mean_size": 6.7, "mean_absolute_difference_in_changes_between_members_as_percent_of_their_mean_size": 41.1}, "B2GP-PLYP-D3(BJ) against ωB97M-V": {"on_each_member's_sign": {"agree": 4, "disagree": 0}, "on_each_pair's_order": {"agree": 6, "disagree": 0}, "mean_difference": 0.102, "mean_absolute_difference_as_percent_of_the_mean_size": 4.0, "mean_absolute_difference_in_changes_between_members_as_percent_of_their_mean_size": 22.8}, "CCSD(T) against ωB97M-V": {"on_each_member's_sign": {"agree": 4, "disagree": 0}, "on_each_pair's_order": {"agree": 6, "disagree": 0}, "mean_difference": 0.09, "mean_absolute_difference_as_percent_of_the_mean_size": 3.1, "mean_absolute_difference_in_changes_between_members_as_percent_of_their_mean_size": 22.2}}}, {"quantity": "the threshold at 0 K of dissociative ionisation, in eV", "methods_and_checks": ["A threshold is the least energy that an electron has to bring for the parts at rest, with no barrier or resonance calculated, and a negative one means that the step gives out energy. Single points in PySCF, in a triple-zeta basis with diffuse functions (quadruple zeta for CCSD(T)), on ωB97X-D3(BJ) structures, with a shared spin–orbit shift and, unless the value is vertical, zero-point energy. A member may never have been made. Each ion has the lowest form that any start reached. Other isomers weren't searched for, and may lie lower. The check that follows covers only the members that are marked as within it. On 16 measured thresholds of dissociative ionisation (of halomethanes, three hydrides and three carbonyls), ωB97M-V is off by a mean of 0.25 eV (2.1%), which passes the limit of 3% that was set beforehand, as do its trends."], "members": [{"member": "e⁻ + TiF3(NMe2) → TiF3⁺ + NMe2 + 2 e⁻", "ωB97M-V": 12.48, "PBE0-D3(BJ)": 12.44, "r²SCAN-D4": 12.32, "B2GP-PLYP-D3(BJ)": 12.66, "CCSD(T)": 12.79}, {"member": "e⁻ + ZrF3(NMe2) → ZrF3⁺ + NMe2 + 2 e⁻", "ωB97M-V": 11.73, "PBE0-D3(BJ)": 11.67, "r²SCAN-D4": 11.53, "B2GP-PLYP-D3(BJ)": 11.9, "CCSD(T)": 11.9}, {"member": "e⁻ + HfF3(NMe2) → HfF3⁺ + NMe2 + 2 e⁻", "ωB97M-V": 12.12, "PBE0-D3(BJ)": 12.03, "r²SCAN-D4": 11.95, "B2GP-PLYP-D3(BJ)": 12.25, "CCSD(T)": 12.19}, {"member": "e⁻ + SiF3(NMe2) → SiF3⁺ + NMe2 + 2 e⁻", "ωB97M-V": 13.58, "PBE0-D3(BJ)": 13.55, "r²SCAN-D4": 13.42, "B2GP-PLYP-D3(BJ)": 13.61, "CCSD(T)": 13.67}], "agreement": {"margin": 0.05, "all methods": {"on_each_member's_sign": {"agree": 4, "disagree": 0}, "on_each_pair's_order": {"agree": 6, "disagree": 0}}, "PBE0-D3(BJ) against ωB97M-V": {"on_each_member's_sign": {"agree": 4, "disagree": 0}, "on_each_pair's_order": {"agree": 6, "disagree": 0}, "mean_difference": -0.055, "mean_absolute_difference_as_percent_of_the_mean_size": 0.4, "mean_absolute_difference_in_changes_between_members_as_percent_of_their_mean_size": 3.4}, "r²SCAN-D4 against ωB97M-V": {"on_each_member's_sign": {"agree": 4, "disagree": 0}, "on_each_pair's_order": {"agree": 6, "disagree": 0}, "mean_difference": -0.173, "mean_absolute_difference_as_percent_of_the_mean_size": 1.4, "mean_absolute_difference_in_changes_between_members_as_percent_of_their_mean_size": 2.2}, "B2GP-PLYP-D3(BJ) against ωB97M-V": {"on_each_member's_sign": {"agree": 4, "disagree": 0}, "on_each_pair's_order": {"agree": 6, "disagree": 0}, "mean_difference": 0.127, "mean_absolute_difference_as_percent_of_the_mean_size": 1.0, "mean_absolute_difference_in_changes_between_members_as_percent_of_their_mean_size": 8.3}, "CCSD(T) against ωB97M-V": {"on_each_member's_sign": {"agree": 4, "disagree": 0}, "on_each_pair's_order": {"agree": 6, "disagree": 0}, "mean_difference": 0.16, "mean_absolute_difference_as_percent_of_the_mean_size": 1.3, "mean_absolute_difference_in_changes_between_members_as_percent_of_their_mean_size": 13.5}}}, {"quantity": "the threshold at 0 K of dissociative attachment, with the electron on what remains, in eV", "methods_and_checks": ["A threshold is the least energy that an electron has to bring for the parts at rest, with no barrier or resonance calculated, and a negative one means that the step gives out energy. Single points in PySCF, in a triple-zeta basis with diffuse functions (quadruple zeta for CCSD(T)), on ωB97X-D3(BJ) structures, with a shared spin–orbit shift and, unless the value is vertical, zero-point energy. A member may never have been made. Each ion has the lowest form that any start reached. Other isomers weren't searched for, and may lie lower. Thresholds of attachment aren't checked against measurements."], "members": [{"member": "e⁻ + TiF3(NMe2) → TiF3⁻ + NMe2", "note": "ωB97M-V is 0.45 eV from CCSD(T) for this value, so the main value is unsure. In the reference determinant of CCSD(T), TiF3⁻ is a mixture of spins (⟨S²⟩ is 0.57, against 0.00 for a pure singlet), which makes CCSD(T) less sure.", "ωB97M-V": 1.95, "PBE0-D3(BJ)": 2.19, "r²SCAN-D4": 2.42, "B2GP-PLYP-D3(BJ)": 2.38, "CCSD(T)": 2.4}, {"member": "e⁻ + ZrF3(NMe2) → ZrF3⁻ + NMe2", "ωB97M-V": 2.83, "PBE0-D3(BJ)": 2.86, "r²SCAN-D4": 2.85, "B2GP-PLYP-D3(BJ)": 2.95, "CCSD(T)": 2.84}, {"member": "e⁻ + HfF3(NMe2) → HfF3⁻ + NMe2", "ωB97M-V": 2.88, "PBE0-D3(BJ)": 2.85, "r²SCAN-D4": 2.88, "B2GP-PLYP-D3(BJ)": 2.96, "CCSD(T)": 2.84}, {"member": "e⁻ + SiF3(NMe2) → SiF3⁻ + NMe2", "ωB97M-V": 2.03, "PBE0-D3(BJ)": 2.02, "r²SCAN-D4": 2.01, "B2GP-PLYP-D3(BJ)": 2.19, "CCSD(T)": 2.21}], "agreement": {"margin": 0.05, "all methods": {"on_each_member's_sign": {"agree": 4, "disagree": 0}, "on_each_pair's_order": {"agree": 4, "disagree": 1, "too_close_to_tell": 1}}, "PBE0-D3(BJ) against ωB97M-V": {"on_each_member's_sign": {"agree": 4, "disagree": 0}, "on_each_pair's_order": {"agree": 4, "disagree": 1, "too_close_to_tell": 1}, "mean_difference": 0.0575, "mean_absolute_difference_as_percent_of_the_mean_size": 3.2, "mean_absolute_difference_in_changes_between_members_as_percent_of_their_mean_size": 23.7}, "r²SCAN-D4 against ωB97M-V": {"on_each_member's_sign": {"agree": 4, "disagree": 0}, "on_each_pair's_order": {"agree": 4, "disagree": 1, "too_close_to_tell": 1}, "mean_difference": 0.117, "mean_absolute_difference_as_percent_of_the_mean_size": 5.3, "mean_absolute_difference_in_changes_between_members_as_percent_of_their_mean_size": 41.5}, "B2GP-PLYP-D3(BJ) against ωB97M-V": {"on_each_member's_sign": {"agree": 4, "disagree": 0}, "on_each_pair's_order": {"agree": 4, "disagree": 1, "too_close_to_tell": 1}, "mean_difference": 0.198, "mean_absolute_difference_as_percent_of_the_mean_size": 8.2, "mean_absolute_difference_in_changes_between_members_as_percent_of_their_mean_size": 30.4}, "CCSD(T) against ωB97M-V": {"on_each_member's_sign": {"agree": 4, "disagree": 0}, "on_each_pair's_order": {"agree": 4, "disagree": 1, "too_close_to_tell": 1}, "mean_difference": 0.15, "mean_absolute_difference_as_percent_of_the_mean_size": 7.0, "mean_absolute_difference_in_changes_between_members_as_percent_of_their_mean_size": 45.7}}}]}